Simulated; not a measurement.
{"material": "amorphous Si₆₆Ca₃₄ oxynitride with 33% N", "family": "silicate glasses and oxynitrides", "design": {"base": "Si", "second": "Ca", "second_percent": 34, "third": null, "third_percent": 0, "fourth": null, "fourth_percent": 0, "nitrogen": 33}, "nominal_atomic_percent": {"Ca": 14.02, "N": 19.39, "O": 39.37, "Si": 27.22}, "method": "One cell of this glass, which learned potentials quenched from the melt and DFT then relaxed. One cell's values scatter about the glass's. Springs kept the hot anions from pairing. So fast a quench leaves more disorder than a real glass has, and the composition may really crystallise or unmix. VASP then calculated the cells in r²SCAN+rVV10 at one k-point, without spin. A cell counts as relaxed if no force is over 0.15 eV/Å. A learned potential proposes how the ions follow a strain or a field, and directions in which it slides are pinned. That can leave one cell's modulus a fifth too high. The moduli are Voigt's averages, an upper bound. Neighbours are counted within 1.32 times the cation's usual distance to its three nearest anions, and their means are over the cations. The mean bond length averages each kind of bond's median. The formation energy is from the elements' crystals and molecules, whose runs had their own cutoff and k-meshes, with no correction. The electrons' responses are plain r²SCAN's. The spectrum is of independent electrons on a finer mesh, with the empty bands raised by HSE06's shift. Tauc's line is fitted where α is 30,000 to 200,000 per cm, and no gap is given where it ends well below the cells' lowest transitions. The index is at 633 nm, from ε∞ in a finite field, with that spectrum's dispersion.", "check_against_measurements": {"summary": "Against measurements on dense films and bulk glasses of oxides and oxynitrides, this method's mean error, and its root-mean-square error in a change, were: density 1% low and 5% (45 cases); Young's modulus 18% low and 21% (29 cases); index 1% high and 3% (34 cases); dielectric constant κ 3% low and 37% (76 cases); Tauc gap 13% low and 23% (31 cases, and 1 with no value). Over amorphous materials of all sorts, they were 1% high and 2% for 50 bond lengths, and 1% high and 13% for 53 coordination numbers. No formation energy or thermal conductivity was compared.", "properties": {"density": {"bar": "met", "least_change_taken_as_resolved": "12%"}, "Young's modulus": {"bar": "missed, with an error in a change of 21% (23% among films), against a bar of 11% and 64% for predicting no change", "least_change_taken_as_resolved": "26%"}, "refractive index": {"bar": "missed, with an error in a change of 4.1% among films, against a bar of 3.5% and 19% for predicting no change", "least_change_taken_as_resolved": "7%"}, "dielectric constant κ": {"bar": "missed, with an error in a change of 37% (45% among films), against a bar of 15% and 90% for predicting no change", "least_change_taken_as_resolved": "45%"}, "Tauc gap": {"bar": "missed, with an error in a change of 23%, against a bar of 9% and 39% for predicting no change", "least_change_taken_as_resolved": "26%"}, "mean bond length": {"bar": "missed, with an error in a change of 2.7% among films, against a bar of 2% and 22% for predicting no change", "least_change_taken_as_resolved": "4%"}, "mean coordination number": {"bar": "missed, with an error in a change of 13% (15% among films), against a bar of 10% and 69% for predicting no change", "least_change_taken_as_resolved": "17%"}}}, "atoms_in_the_cell": {"Ca": 14, "N": 20, "O": 40, "Si": 28}, "density_g_per_cm3": 2.754, "youngs_modulus_gpa": 96.766, "mean_coordination": 4.643, "mean_bond_length_angstrom": 2.007, "formation_energy_ev_per_atom": -2.467, "static_dielectric_constant": 8.131, "refractive_index": 1.734, "tauc_gap_ev": 5.373, "bulk_modulus_gpa": 77.133, "shear_modulus_gpa": 37.48, "electronic_dielectric_constant": 2.941, "hse06_gap_between_levels_at_gamma_ev": 4.501, "failures": [], "structure_from_the_learned_potential": {"cubic_cell_side_angstrom": 11.126, "positions_angstrom": {"Ca": [[9.807, 0.265, 9.831], [8.869, 11.089, 2.174], [6.681, 3.939, 9.498], [1.621, 5.915, 7.406], [3.571, 5.822, 4.535], [3.706, 0.824, 5.133], [2.92, 7.727, 1.147], [1.659, 11.072, 1.21], [0.952, 3.332, 5.648], [0.813, 5.938, 10.398], [2.215, 2.091, 8.774], [5.424, 7.363, 9.414], [6.031, 9.362, 4.742], [7.548, 6.041, 0.994]], "N": [[10.703, 5.527, 5.853], [4.517, 1.194, 1.031], [9.929, 5.221, 8.573], [6.026, 8.234, 7.266], [6.976, 6.3, 5.287], [8.185, 4.187, 6.697], [6.224, 10.603, 0.53], [0.366, 9.697, 10.43], [9.35, 2.383, 8.597], [9.573, 1.717, 0.622], [8.646, 7.045, 7.449], [5.671, 10.967, 7.001], [10.8, 7.304, 3.525], [4.704, 4.952, 8.414], [8.843, 9.577, 0.268], [1.734, 7.213, 5.41], [3.288, 3.647, 1.802], [8.207, 9.803, 6.731], [0.09, 7.835, 1.163], [4.158, 2.265, 7.256]], "O": [[5.432, 4.253, 5.875], [1.91, 8.72, 3.112], [6.983, 1.891, 10.731], [3.598, 9.783, 1.075], [4.892, 4.741, 11.028], [2.399, 4.257, 9.795], [6.772, 2.232, 7.876], [2.932, 4.479, 6.333], [8.559, 1.451, 6.103], [10.903, 3.777, 10.471], [1.722, 4.341, 3.857], [0.912, 1.438, 10.703], [3.356, 6.631, 10.248], [9.768, 7.301, 10.224], [5.177, 10.573, 3.183], [7.453, 2.178, 2.138], [0.629, 3.486, 7.913], [10.554, 10.926, 5.887], [4.107, 6.181, 2.178], [10.955, 10.196, 2.533], [5.066, 2.362, 3.45], [1.632, 1.244, 6.251], [1.123, 5.539, 1.636], [2.721, 1.232, 3.046], [1.236, 10.331, 7.865], [6.516, 7.979, 0.165], [7.048, 9.713, 9.271], [1.145, 7.65, 8.696], [10.144, 9.221, 8.337], [10.403, 8.263, 5.865], [7.989, 4.056, 0.196], [0.63, 2.972, 1.754], [9.534, 5.594, 1.731], [4.997, 0.999, 9.446], [2.044, 10.025, 5.366], [5.972, 4.401, 2.154], [7.415, 6.102, 9.628], [8.279, 10.676, 4.255], [7.321, 3.684, 4.237], [4.044, 8.269, 4.648]], "Si": [[9.41, 8.633, 7.048], [8.299, 2.506, 7.312], [10.271, 8.704, 11.105], [0.302, 8.691, 2.691], [9.447, 5.384, 6.907], [10.463, 3.596, 8.88], [6.682, 9.785, 7.643], [1.681, 4.091, 2.3], [1.01, 10.899, 6.325], [7.214, 9.39, 10.951], [6.978, 4.624, 5.515], [4.847, 10.637, 1.625], [0.615, 9.15, 8.865], [3.754, 5.093, 9.81], [5.683, 0.936, 10.926], [4.502, 4.796, 1.507], [8.127, 2.553, 0.643], [0.076, 6.984, 5.146], [5.392, 1.28, 7.827], [11.058, 2.474, 0.359], [7.052, 7.124, 6.679], [3.838, 2.087, 2.299], [6.461, 3.099, 3.026], [8.903, 11.037, 5.666], [4.296, 3.953, 7.06], [2.478, 8.555, 4.714], [10.817, 6.389, 2.079], [8.894, 6.445, 9.17]]}}, "structure_relaxed_by_dft": {"cubic_cell_side_angstrom": 11.099, "positions_angstrom": {"Ca": [[9.834, 0.271, 9.805], [8.825, 11.064, 2.168], [6.66, 3.947, 9.455], [1.651, 5.874, 7.409], [3.575, 5.804, 4.516], [3.708, 0.821, 5.118], [2.929, 7.737, 1.136], [1.635, 11.062, 1.246], [0.94, 3.329, 5.632], [0.789, 5.934, 10.39], [2.231, 2.11, 8.753], [5.43, 7.41, 9.389], [6.04, 9.334, 4.698], [7.516, 6.018, 1.015]], "N": [[10.712, 5.503, 5.869], [4.512, 1.214, 1.021], [9.893, 5.209, 8.572], [5.991, 8.191, 7.198], [7.034, 6.284, 5.224], [8.169, 4.176, 6.691], [6.197, 10.584, 0.51], [0.372, 9.656, 10.43], [9.329, 2.379, 8.593], [9.552, 1.708, 0.625], [8.626, 7.019, 7.425], [5.65, 10.93, 6.969], [10.78, 7.276, 3.55], [4.698, 4.946, 8.372], [8.816, 9.578, 0.249], [1.766, 7.186, 5.405], [3.273, 3.647, 1.792], [8.19, 9.766, 6.718], [0.054, 7.796, 1.18], [4.159, 2.262, 7.206]], "O": [[5.435, 4.265, 5.831], [1.9, 8.703, 3.104], [6.97, 1.889, 10.674], [3.566, 9.793, 1.075], [4.884, 4.746, 10.995], [2.388, 4.299, 9.765], [6.762, 2.215, 7.859], [2.93, 4.461, 6.295], [8.544, 1.437, 6.09], [10.874, 3.782, 10.469], [1.708, 4.348, 3.854], [0.9, 1.435, 10.651], [3.382, 6.662, 10.213], [9.71, 7.269, 10.232], [5.164, 10.574, 3.174], [7.415, 2.168, 2.104], [0.636, 3.49, 7.906], [10.529, 10.877, 5.854], [4.086, 6.184, 2.173], [10.899, 10.165, 2.53], [5.045, 2.366, 3.45], [1.624, 1.244, 6.248], [1.095, 5.509, 1.626], [2.709, 1.227, 3.036], [1.221, 10.289, 7.846], [6.504, 7.952, 0.225], [6.961, 9.604, 9.245], [1.124, 7.608, 8.686], [10.102, 9.192, 8.353], [10.422, 8.238, 5.894], [7.981, 4.058, 0.164], [0.643, 2.929, 1.762], [9.472, 5.547, 1.818], [4.964, 0.996, 9.407], [2.053, 10.001, 5.351], [5.952, 4.396, 2.153], [7.361, 6.107, 9.591], [8.242, 10.641, 4.241], [7.332, 3.65, 4.218], [4.061, 8.254, 4.604]], "Si": [[9.394, 8.606, 7.045], [8.287, 2.496, 7.299], [10.233, 8.675, 11.094], [0.285, 8.657, 2.701], [9.436, 5.37, 6.897], [10.441, 3.594, 8.873], [6.646, 9.734, 7.605], [1.672, 4.078, 2.298], [1.009, 10.866, 6.306], [7.187, 9.361, 10.93], [6.989, 4.617, 5.48], [4.833, 10.632, 1.614], [0.611, 9.116, 8.861], [3.759, 5.119, 9.768], [5.663, 0.943, 10.882], [4.485, 4.799, 1.499], [8.108, 2.55, 0.618], [0.107, 6.958, 5.162], [5.378, 1.273, 7.789], [11.032, 2.468, 0.362], [7.035, 7.093, 6.628], [3.824, 2.092, 2.29], [6.445, 3.089, 3.016], [8.878, 10.995, 5.656], [4.302, 3.945, 7.018], [2.492, 8.529, 4.696], [10.767, 6.353, 2.111], [8.852, 6.427, 9.152]]}}, "run_times": ["melt and quench on the learned potential PET-MAD-S 1.6 (with VASP's single points, to correct its pressure), 6 runs (102 to 104 atoms): 4,792 to 6,702 s each on 4 vCPUs (AMD EPYC).", "r²SCAN+rVV10 relaxation in VASP, 6 runs (102 to 104 atoms): 290 to 1,053 s each on 16 vCPUs (AMD EPYC, Intel Xeon).", "r²SCAN response to a field in VASP, 4 runs (102 to 104 atoms): 828 to 3,138 s each on 16 vCPUs (AMD EPYC, Intel Xeon).", "r²SCAN+rVV10 force constants in VASP, 4 runs (102 to 104 atoms): 579 to 954 s each on 16 vCPUs (AMD EPYC, Intel Xeon).", "r²SCAN+rVV10 elastic constants in VASP, 6 runs (102 to 104 atoms): 653 to 1,646 s each on 16 vCPUs (AMD EPYC, Intel Xeon).", "HSE06 levels in VASP, 4 runs (102 to 104 atoms): 160 to 244 s each on 16 vCPUs (AMD EPYC, Intel Xeon).", "r²SCAN optical spectrum in VASP, 4 runs (102 to 104 atoms): 459 to 944 s each on 16 vCPUs (AMD EPYC, Intel Xeon)."]}